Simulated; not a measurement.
{"series": "Core levels after adsorption of ZrCp(NMe2)3 on Si(100)", "what_changes": "how the surface is ended", "about": "These values are gathered from the members' own records, and the series may have further members that aren't given here. A pair of members is compared in the methods that have both. The methods disagree on it if two put it in opposite orders, each by more than any stated margin, and it's otherwise too close to tell if one is within that margin. Signs are counted likewise. A percentage is null where the mean size is within the margin. Agreement between methods doesn't show that they're right.", "quantities": [{"quantity": "Zr 3d5/2 binding energy from the clean face's vacuum level, in eV", "methods_and_checks": ["Plane-wave PAW DFT in VASP 6.6.1, as the difference of total energies with and without a core hole, corrected on a surface for the hole's periodic images. Each functional takes the same structure, which r²SCAN+rVV10 in our DFT code relaxed, mostly from a learned potential's proposal. Each element's binding energies are tied to one measured line, so the functionals' agreement on their size shows little, and it's their changes between members that test them. The runs have a frozen core, and on our test molecules r²SCAN's 2p shifts of Al, Si, P and S were on average 6 to 7% larger than all-electron PySCF's, by up to 0.6 eV, and some metals' were off by as large a share or more. A small shift whose initial- and final-state parts nearly cancel can be off by a larger one. A member with unlike atoms of an element gives the sort that its note names. Unless the quantity names an element, that atom can be of another element from one member to the next, as the one that binds comes first. Outside metals each face has its own zero, its vacuum level, so a change of binding energy between faces includes that of their potentials, and spectra wouldn't show it as it stands. Members can differ in their site and coverage, and their own records have the known errors."], "members": [{"member": "bare Si(100), with buckled dimers (p(2×2))", "note": "3d5/2 of Zr in ZrCp(NMe2)3, bonded to 3 N and 5 C, and to Si of the surface; its own record has a doubt; its sort is unchecked against measurements. Its energy was slow to settle, probably as electrons drifted into a level that the hole pulls down, so every functional's value may include some or all of that transfer.", "HSE06": 186.25, "PBEsol": 185.95}, {"member": "Si(100)-(2×1), with one F on each dimer atom", "note": "3d5/2 of Zr in ZrCp(NMe2)3, bonded to 3 N and 5 C, and to F of the surface; its sort is unchecked against measurements", "r²SCAN": 186.79, "HSE06": 186.74, "PBEsol": 186.46}]}, {"quantity": "shift from free ZrCp(NMe2)3's Zr bonded to 3 N and 5 C, in eV", "methods_and_checks": ["Plane-wave PAW DFT in VASP 6.6.1, as the difference of total energies with and without a core hole, corrected on a surface for the hole's periodic images. Each functional takes the same structure, which r²SCAN+rVV10 in our DFT code relaxed, mostly from a learned potential's proposal. Each element's binding energies are tied to one measured line, so the functionals' agreement on their size shows little, and it's their changes between members that test them. The runs have a frozen core, and on our test molecules r²SCAN's 2p shifts of Al, Si, P and S were on average 6 to 7% larger than all-electron PySCF's, by up to 0.6 eV, and some metals' were off by as large a share or more. A small shift whose initial- and final-state parts nearly cancel can be off by a larger one. A member with unlike atoms of an element gives the sort that its note names. Unless the quantity names an element, that atom can be of another element from one member to the next, as the one that binds comes first. Outside metals each face has its own zero, its vacuum level, so a change of binding energy between faces includes that of their potentials, and spectra wouldn't show it as it stands. Members can differ in their site and coverage, and their own records have the known errors."], "members": [{"member": "bare Si(100), with buckled dimers (p(2×2))", "note": "3d5/2 of Zr in ZrCp(NMe2)3, bonded to 3 N and 5 C, and to Si of the surface; counted from free ZrCp(NMe2)3's Zr bonded to 3 N and 5 C; its own record has a doubt; its sort is unchecked against measurements. Its energy was slow to settle, probably as electrons drifted into a level that the hole pulls down, so every functional's value may include some or all of that transfer.", "PBEsol": 0.76}, {"member": "Si(100)-(2×1), with one F on each dimer atom", "note": "3d5/2 of Zr in ZrCp(NMe2)3, bonded to 3 N and 5 C, and to F of the surface; counted from free ZrCp(NMe2)3's Zr bonded to 3 N and 5 C; its sort is unchecked against measurements", "r²SCAN": 1.33, "HSE06": 1.35, "PBEsol": 1.27}]}, {"quantity": "N 1s binding energy from the clean face's vacuum level, in eV", "methods_and_checks": ["Plane-wave PAW DFT in VASP 6.6.1, as the difference of total energies with and without a core hole, corrected on a surface for the hole's periodic images. Each functional takes the same structure, which r²SCAN+rVV10 in our DFT code relaxed, mostly from a learned potential's proposal. Each element's binding energies are tied to one measured line, so the functionals' agreement on their size shows little, and it's their changes between members that test them. The runs have a frozen core, and on our test molecules r²SCAN's 2p shifts of Al, Si, P and S were on average 6 to 7% larger than all-electron PySCF's, by up to 0.6 eV, and some metals' were off by as large a share or more. A small shift whose initial- and final-state parts nearly cancel can be off by a larger one. A member with unlike atoms of an element gives the sort that its note names. Unless the quantity names an element, that atom can be of another element from one member to the next, as the one that binds comes first. Outside metals each face has its own zero, its vacuum level, so a change of binding energy between faces includes that of their potentials, and spectra wouldn't show it as it stands. Members can differ in their site and coverage, and their own records have the known errors."], "members": [{"member": "bare Si(100), with buckled dimers (p(2×2))", "note": "1s of N in ZrCp(NMe2)3, bonded to 2 C and Zr, and to Si of the surface; its own record has a doubt; its sort is unchecked against measurements", "r²SCAN": 404.34, "HSE06": 404.4, "PBEsol": 404.39}, {"member": "Si(100)-(2×1), with one F on each dimer atom", "note": "1s of N in ZrCp(NMe2)3, bonded to 2 C and Zr, and to Si of the surface; its sort is unchecked against measurements", "r²SCAN": 404.88, "HSE06": 405.01, "PBEsol": 404.96}], "agreement": {"margin": 0.1, "all methods": {"on_each_member's_sign": {"agree": 2, "disagree": 0}, "on_each_pair's_order": {"agree": 1, "disagree": 0}}, "HSE06 against r²SCAN": {"on_each_member's_sign": {"agree": 2, "disagree": 0}, "on_each_pair's_order": {"agree": 1, "disagree": 0}, "mean_difference": 0.095, "mean_absolute_difference_as_percent_of_the_mean_size": 0.0, "mean_absolute_difference_in_changes_between_members_as_percent_of_their_mean_size": 13.0}, "PBEsol against r²SCAN": {"on_each_member's_sign": {"agree": 2, "disagree": 0}, "on_each_pair's_order": {"agree": 1, "disagree": 0}, "mean_difference": 0.065, "mean_absolute_difference_as_percent_of_the_mean_size": 0.0, "mean_absolute_difference_in_changes_between_members_as_percent_of_their_mean_size": 5.6}}}, {"quantity": "shift from free ZrCp(NMe2)3's N bonded to 2 C and Zr, in eV", "methods_and_checks": ["Plane-wave PAW DFT in VASP 6.6.1, as the difference of total energies with and without a core hole, corrected on a surface for the hole's periodic images. Each functional takes the same structure, which r²SCAN+rVV10 in our DFT code relaxed, mostly from a learned potential's proposal. Each element's binding energies are tied to one measured line, so the functionals' agreement on their size shows little, and it's their changes between members that test them. The runs have a frozen core, and on our test molecules r²SCAN's 2p shifts of Al, Si, P and S were on average 6 to 7% larger than all-electron PySCF's, by up to 0.6 eV, and some metals' were off by as large a share or more. A small shift whose initial- and final-state parts nearly cancel can be off by a larger one. A member with unlike atoms of an element gives the sort that its note names. Unless the quantity names an element, that atom can be of another element from one member to the next, as the one that binds comes first. Outside metals each face has its own zero, its vacuum level, so a change of binding energy between faces includes that of their potentials, and spectra wouldn't show it as it stands. Members can differ in their site and coverage, and their own records have the known errors."], "members": [{"member": "bare Si(100), with buckled dimers (p(2×2))", "note": "1s of N in ZrCp(NMe2)3, bonded to 2 C and Zr, and to Si of the surface; counted from free ZrCp(NMe2)3's N bonded to 2 C and Zr (the mean of 3 such atoms, at 402.79 eV in r²SCAN, which lie from 402.59 to 402.92); its own record has a doubt; its sort is unchecked against measurements", "r²SCAN": 1.55, "HSE06": 1.59, "PBEsol": 1.4}, {"member": "Si(100)-(2×1), with one F on each dimer atom", "note": "1s of N in ZrCp(NMe2)3, bonded to 2 C and Zr, and to Si of the surface; counted from free ZrCp(NMe2)3's N bonded to 2 C and Zr (the mean of 3 such atoms, at 402.79 eV in r²SCAN, which lie from 402.59 to 402.92); its sort is unchecked against measurements", "r²SCAN": 2.09, "HSE06": 2.2, "PBEsol": 1.97}], "agreement": {"margin": 0.1, "all methods": {"on_each_member's_sign": {"agree": 2, "disagree": 0}, "on_each_pair's_order": {"agree": 1, "disagree": 0}}, "HSE06 against r²SCAN": {"on_each_member's_sign": {"agree": 2, "disagree": 0}, "on_each_pair's_order": {"agree": 1, "disagree": 0}, "mean_difference": 0.075, "mean_absolute_difference_as_percent_of_the_mean_size": 4.1, "mean_absolute_difference_in_changes_between_members_as_percent_of_their_mean_size": 13.0}, "PBEsol against r²SCAN": {"on_each_member's_sign": {"agree": 2, "disagree": 0}, "on_each_pair's_order": {"agree": 1, "disagree": 0}, "mean_difference": -0.135, "mean_absolute_difference_as_percent_of_the_mean_size": 7.4, "mean_absolute_difference_in_changes_between_members_as_percent_of_their_mean_size": 5.6}}}, {"quantity": "C 1s binding energy from the clean face's vacuum level, in eV", "methods_and_checks": ["Plane-wave PAW DFT in VASP 6.6.1, as the difference of total energies with and without a core hole, corrected on a surface for the hole's periodic images. Each functional takes the same structure, which r²SCAN+rVV10 in our DFT code relaxed, mostly from a learned potential's proposal. Each element's binding energies are tied to one measured line, so the functionals' agreement on their size shows little, and it's their changes between members that test them. The runs have a frozen core, and on our test molecules r²SCAN's 2p shifts of Al, Si, P and S were on average 6 to 7% larger than all-electron PySCF's, by up to 0.6 eV, and some metals' were off by as large a share or more. A small shift whose initial- and final-state parts nearly cancel can be off by a larger one. A member with unlike atoms of an element gives the sort that its note names. Unless the quantity names an element, that atom can be of another element from one member to the next, as the one that binds comes first. Outside metals each face has its own zero, its vacuum level, so a change of binding energy between faces includes that of their potentials, and spectra wouldn't show it as it stands. Members can differ in their site and coverage, and their own records have the known errors."], "members": [{"member": "bare Si(100), with buckled dimers (p(2×2))", "note": "1s of C in ZrCp(NMe2)3, bonded to 3 H and N; its own record has a doubt; its sort is unchecked against measurements", "r²SCAN": 291.27, "HSE06": 291.26, "PBEsol": 291.17}, {"member": "Si(100)-(2×1), with one F on each dimer atom", "note": "1s of C in ZrCp(NMe2)3, bonded to 3 H and N; the mean of 4 at 291.46 and 2 at 291.33 in r²SCAN; its sort is unchecked against measurements", "r²SCAN": 291.42, "HSE06": 291.44, "PBEsol": 291.35}], "agreement": {"margin": 0.1, "all methods": {"on_each_member's_sign": {"agree": 2, "disagree": 0}, "on_each_pair's_order": {"agree": 1, "disagree": 0}}, "HSE06 against r²SCAN": {"on_each_member's_sign": {"agree": 2, "disagree": 0}, "on_each_pair's_order": {"agree": 1, "disagree": 0}, "mean_difference": 0.005, "mean_absolute_difference_as_percent_of_the_mean_size": 0.0, "mean_absolute_difference_in_changes_between_members_as_percent_of_their_mean_size": 20.0}, "PBEsol against r²SCAN": {"on_each_member's_sign": {"agree": 2, "disagree": 0}, "on_each_pair's_order": {"agree": 1, "disagree": 0}, "mean_difference": -0.085, "mean_absolute_difference_as_percent_of_the_mean_size": 0.0, "mean_absolute_difference_in_changes_between_members_as_percent_of_their_mean_size": 20.0}}}, {"quantity": "shift from free ZrCp(NMe2)3's C bonded to 3 H and N, in eV", "methods_and_checks": ["Plane-wave PAW DFT in VASP 6.6.1, as the difference of total energies with and without a core hole, corrected on a surface for the hole's periodic images. Each functional takes the same structure, which r²SCAN+rVV10 in our DFT code relaxed, mostly from a learned potential's proposal. Each element's binding energies are tied to one measured line, so the functionals' agreement on their size shows little, and it's their changes between members that test them. The runs have a frozen core, and on our test molecules r²SCAN's 2p shifts of Al, Si, P and S were on average 6 to 7% larger than all-electron PySCF's, by up to 0.6 eV, and some metals' were off by as large a share or more. A small shift whose initial- and final-state parts nearly cancel can be off by a larger one. A member with unlike atoms of an element gives the sort that its note names. Unless the quantity names an element, that atom can be of another element from one member to the next, as the one that binds comes first. Outside metals each face has its own zero, its vacuum level, so a change of binding energy between faces includes that of their potentials, and spectra wouldn't show it as it stands. Members can differ in their site and coverage, and their own records have the known errors."], "members": [{"member": "bare Si(100), with buckled dimers (p(2×2))", "note": "1s of C in ZrCp(NMe2)3, bonded to 3 H and N; counted from free ZrCp(NMe2)3's C bonded to 3 H and N; its own record has a doubt; its sort is unchecked against measurements", "r²SCAN": 0.46, "HSE06": 0.45, "PBEsol": 0.37}, {"member": "Si(100)-(2×1), with one F on each dimer atom", "note": "1s of C in ZrCp(NMe2)3, bonded to 3 H and N; the mean of 4 at 0.65 and 2 at 0.52 in r²SCAN; counted from free ZrCp(NMe2)3's C bonded to 3 H and N; its sort is unchecked against measurements", "r²SCAN": 0.61, "HSE06": 0.63, "PBEsol": 0.55}], "agreement": {"margin": 0.1, "all methods": {"on_each_member's_sign": {"agree": 2, "disagree": 0}, "on_each_pair's_order": {"agree": 1, "disagree": 0}}, "HSE06 against r²SCAN": {"on_each_member's_sign": {"agree": 2, "disagree": 0}, "on_each_pair's_order": {"agree": 1, "disagree": 0}, "mean_difference": 0.005, "mean_absolute_difference_as_percent_of_the_mean_size": 2.8, "mean_absolute_difference_in_changes_between_members_as_percent_of_their_mean_size": 20.0}, "PBEsol against r²SCAN": {"on_each_member's_sign": {"agree": 2, "disagree": 0}, "on_each_pair's_order": {"agree": 1, "disagree": 0}, "mean_difference": -0.075, "mean_absolute_difference_as_percent_of_the_mean_size": 14.0, "mean_absolute_difference_in_changes_between_members_as_percent_of_their_mean_size": 20.0}}}, {"quantity": "shift from free ZrCp(NMe2)3's C bonded to H, 2 C and Zr, in eV", "methods_and_checks": ["Plane-wave PAW DFT in VASP 6.6.1, as the difference of total energies with and without a core hole, corrected on a surface for the hole's periodic images. Each functional takes the same structure, which r²SCAN+rVV10 in our DFT code relaxed, mostly from a learned potential's proposal. Each element's binding energies are tied to one measured line, so the functionals' agreement on their size shows little, and it's their changes between members that test them. The runs have a frozen core, and on our test molecules r²SCAN's 2p shifts of Al, Si, P and S were on average 6 to 7% larger than all-electron PySCF's, by up to 0.6 eV, and some metals' were off by as large a share or more. A small shift whose initial- and final-state parts nearly cancel can be off by a larger one. A member with unlike atoms of an element gives the sort that its note names. Unless the quantity names an element, that atom can be of another element from one member to the next, as the one that binds comes first. Outside metals each face has its own zero, its vacuum level, so a change of binding energy between faces includes that of their potentials, and spectra wouldn't show it as it stands. Members can differ in their site and coverage, and their own records have the known errors."], "members": [{"member": "bare Si(100), with buckled dimers (p(2×2))", "note": "1s of C in ZrCp(NMe2)3, bonded to H, 2 C and Zr; counted from free ZrCp(NMe2)3's C bonded to H, 2 C and Zr; its own record has a doubt; its sort is unchecked against measurements. Its energy was slow to settle, probably as electrons drifted into a level that the hole pulls down, so every functional's value may include some or all of that transfer.", "HSE06": 0.45, "PBEsol": 0.38}, {"member": "Si(100)-(2×1), with one F on each dimer atom", "note": "1s of C in ZrCp(NMe2)3, bonded to H, 2 C and Zr; counted from free ZrCp(NMe2)3's C bonded to H, 2 C and Zr; its sort is unchecked against measurements", "r²SCAN": 0.87, "PBEsol": 0.84}]}, {"quantity": "shift from the substrate's own line, of a surface atom that the species has changed, in eV", "methods_and_checks": ["Plane-wave PAW DFT in VASP 6.6.1, as the difference of total energies with and without a core hole, corrected on a surface for the hole's periodic images. Each functional takes the same structure, which r²SCAN+rVV10 in our DFT code relaxed, mostly from a learned potential's proposal. Each element's binding energies are tied to one measured line, so the functionals' agreement on their size shows little, and it's their changes between members that test them. The runs have a frozen core, and on our test molecules r²SCAN's 2p shifts of Al, Si, P and S were on average 6 to 7% larger than all-electron PySCF's, by up to 0.6 eV, and some metals' were off by as large a share or more. A small shift whose initial- and final-state parts nearly cancel can be off by a larger one. A member with unlike atoms of an element gives the sort that its note names. Unless the quantity names an element, that atom can be of another element from one member to the next, as the one that binds comes first. Outside metals each face has its own zero, its vacuum level, so a change of binding energy between faces includes that of their potentials, and spectra wouldn't show it as it stands. Members can differ in their site and coverage, and their own records have the known errors."], "members": [{"member": "bare Si(100), with buckled dimers (p(2×2))", "note": "2p3/2 of surface Si bonded to 3 Si, and to N of the species; its own record has a doubt; its sort is unchecked against measurements", "HSE06": 0.48, "PBEsol": 0.41}, {"member": "Si(100)-(2×1), with one F on each dimer atom", "note": "2p3/2 of surface Si bonded to F and 3 Si, and to N of the species; its sort is unchecked against measurements", "r²SCAN": 1.22, "HSE06": 1.26, "PBEsol": 1.09}]}]}